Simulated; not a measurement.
{"formula": "TaOSe", "space_group": "P2_1/c", "property": "relaxed structure and formation energy", "method": {"name": "r²SCAN+rVV10", "program": "dft", "known_error": "On layered crystals in our tests, it missed measured formation enthalpies by 0.08 eV per atom and volumes by 1.9% on average. Its competing phases and elements may have used any of our builds. Put on one zero, their energies agreed within 0.13 meV per atom in nine of ten, but about one magnetic run in fifty ended in another state."}, "notes": ["A learned potential took the relaxation's first steps, and DFT finished it. No distortion of lower symmetry was looked for, except any that an order of spins or orbitals brings, so the crystal may be unstable against one.", "The values with spin–orbit coupling rest on a further run, with no atom moved. All the others leave it out.", "The hull is built from a list of measured and predicted phases of these elements, in the same method. Most of those were relaxed by a learned potential and then loosely by DFT, which in a few left the potential's cell as it was.", "In our tests the cohesive energies of 22 transition metals missed by 0.4 eV per atom on average, and a compound carries its elements' errors in proportion.", "The formation energy is relative to bcc Ta, O₂ molecules and trigonal Se.", "Our list of phases has no other structure of this formula, so none was compared.", "Its two gaps alone don't show whether spin–orbit coupling has inverted the bands."], "caution": "Some of these results are doubtful; see the notes after them.", "values": {"formation_energy_eV_per_atom": -1.851, "energy_above_hull_meV_per_atom": 95, "cohesive_energy_eV_per_atom": 6.48, "band_gap_eV": 0.1, "gap_is_direct": true, "least_direct_gap_eV": 0.1, "density_g_per_cm3": 8.41, "volume_Å3_per_atom": 18.15, "magnetic_order": "none", "formation_energy_with_spin_orbit_eV_per_atom": -1.847, "band_gap_with_spin_orbit_eV": 0.05, "least_direct_gap_with_spin_orbit_eV": 0.05, "dimensions_of_bonding": 2, "is_polar": false, "nearest_neighbours_Å": {"Ta–O": 1.97, "Ta–Se": 2.53}, "neighbours": {"Ta": "3 O (1 at 1.97, 1 at 2.05 and 1 at 2.21 Å), 3 Se (1 at 2.53, 1 at 2.56 and 1 at 2.74 Å) and 1 Ta at 2.94 Å [TaO₃Se₃ octahedron, uneven bonds, angles 73 to 109°]", "O": "3 Ta (1 at 1.97, 1 at 2.05 and 1 at 2.21 Å)", "Se": "3 Ta (1 at 2.53, 1 at 2.56 and 1 at 2.74 Å)"}, "lowest_mixture_of_other_formulas": [{"formula": "Ta7Se12", "space_group": "C2/m", "share_of_atoms": 0.528, "formation_energy_eV_per_atom": -0.915, "structure_is_by_analogy": true}, {"formula": "Ta2O5", "space_group": "C2/c", "share_of_atoms": 0.447, "formation_energy_eV_per_atom": -3.132, "structure_is_by_analogy": true}, {"formula": "Ta4O5", "space_group": "P4_2/nmc", "share_of_atoms": 0.025, "formation_energy_eV_per_atom": -2.482, "structure_is_by_analogy": true}], "energy_above_that_mixture_meV_per_atom": 95}, "structure": {"cell": {"a": 6.324, "b": 6.475, "c": 5.527, "beta": 105.77}, "sites": [["Ta", "4e", 0.017, 0.1209, 0.2805], ["O", "4e", 0.1284, 0.633, 0.6308], ["Se", "4e", 0.3128, 0.0984, 0.6931]], "relaxed_in": "r²SCAN+rVV10", "before_relaxation": {"source": "a calculated one from the Alexandria database", "space_group": "P2_1/c", "cell": {"a": 7.163, "b": 6.508, "c": 5.575, "beta": 103.92}, "sites": [["Ta", "4e", 0.0126, 0.1255, 0.2792], ["O", "4e", 0.1167, 0.6302, 0.6245], ["Se", "4e", 0.2753, 0.1007, 0.6795]]}}, "notes_on_the_results": {"notes": ["With a gap as narrow as this crystal's, r²SCAN+rVV10 can put the wrong valley lowest, as it does in Ge.", "Through its 3 O and 3 Se, Ta shares edges with 6 Ta.", "The strongest bonds, judged by their lengths, form layers, and the shortest contact between those is O–Se at 3.41 Å.", "No moments survive from a start with parallel spins.", "The band gap is direct, at the zone-boundary point k = (0.5, 0, 0). Here k is in the reciprocal axes of the conventional cell.", "In r²SCAN+rVV10, a gap as narrow as this crystal's is often half the real one, or less."]}, "run_times": {"relaxation_and_ground_state": ["The learned potential PET-MAD, first guess at the structure, which DFT may not use (12 atoms): 12 s on 4 vCPUs (AMD EPYC).", "r²SCAN+rVV10 single point, 4 runs (12 atoms): from 6 s (60 k-points, light settings) to 13 s (36 k-points, spin-polarised) on 4 vCPUs, summing to 39 s.", "r²SCAN+rVV10 single point (12 atoms, 192 k-points): 8 s on 16 vCPUs (AMD EPYC).", "r²SCAN+rVV10 relaxation, 2 runs (12 atoms): 10 s (180 k-points, 2 steps) and 21 s (160 k-points, 10 steps) on 16 vCPUs (AMD EPYC).", "r²SCAN+rVV10 single point with band energies, 2 runs (12 atoms, 120 k-points): 6 s (bands at 31 k-points) and 7 s (bands at 198 k-points) on 16 vCPUs (AMD EPYC).", "r²SCAN+rVV10 single point with band energies (12 atoms, 120 k-points, bands at 10 k-points): 17 s on 4 vCPUs (AMD EPYC).", "r²SCAN+rVV10+SOC single point with band energies, 2 runs (12 atoms, 60 k-points): 8 s (bands at 14 k-points) and 16 s (with a search for the band edges over many further k-points) on 16 vCPUs (AMD EPYC).", "Together these used 25 vCPU-minutes."]}}